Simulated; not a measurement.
{"formula": "In3VF6", "space_group": "Pnnm", "property": "phonon spectrum", "method": {"name": "harmonic phonons by finite displacements in r²SCAN+U", "program": "Our DFT code for the forces and phonopy 4.13 for the dynamical matrices, with our own scripts for the force constants, their interpolation and the sums", "known_error": "In our tests of r²SCAN, 11 of 136 crystals with a measured structure had an imaginary mode, and in 7 crystals whose lowest mode was at 20i to 73i cm⁻¹, VASP's lay within 9 cm⁻¹ of it. Those tests had phonopy's usual interpolation, and not this one, which hasn't been tested against measurement. It's least sure for the softest sound waves, which it can make too stiff or too soft, above all in layers, chains or molecules."}, "notes": ["The force constants are from frozen waves at 8 distinct wavevectors, on a superlattice that is at least 11 Å across.", "Its magnetic state has less symmetry than its space group, as has any distortion that comes with it, which can split modes, and where it makes two kinds of one named point, the softer is listed.", "The LO–TO splitting is from Born charges and ε∞ found by perturbation theory in our DFT code with PBEsol+U, on the crystal as relaxed in PBEsol+U, with a U of 2.4 eV on V, so the longitudinal modes and the highest frequency are less sure than the rest.", "The optical frequencies at Γ are without the shift of the longitudinal modes.", "The zone's boundary is listed only where a wave doubles the cell.", "A negative frequency is an imaginary one.", "Wavevectors q are in the reciprocal axes of the conventional cell.", "The remaining notes are on the crystal's structure and ground state.", "In our tests on five chlorides and bromides, the gap in r²SCAN with a U was up to 1.5 eV too narrow. We have tested no fluoride, whose gap may be several eV too narrow.", "r²SCAN+U can choose the wrong magnetic order, or give one to a crystal that really has none."], "caution": "Some of these results are doubtful; see the notes after them.", "structure": {"cell": {"a": 7.612, "b": 8.654, "c": 5.552}, "sites": [["In", "2a", 0, 0, 0], ["In", "4g", 0.4181, 0.2738, 0], ["V", "2c", 0, 0.5, 0], ["F", "4g", 0.1205, 0.2953, 0], ["F", "8h", 0.1572, 0.5733, 0.2461]], "relaxed_in": "r²SCAN+U (U = 1 eV on V)", "starting_structure": "a calculated one from the Alexandria database"}, "values": {"has_imaginary_modes": true, "most_imaginary_frequency_cm-1": -34, "most_imaginary_at": "Γ", "highest_frequency_cm-1": 539, "optical_frequencies_at_gamma_cm-1": [-34, -15, -11, 23, 26, 39, 40, 41, 47, 60, 61, 62, 63, 76, 78, 80, 96, 98, 101, 103, 114, 125, 133, 134, 139, 143, 145, 195, 195, 207, 208, 218, 222, 223, 227, 249, 250, 251, 253, 260, 282, 283, 303, 305, 332, 386, 392, 392, 408, 446, 454, 470, 471, 491, 495, 518, 522], "highest_longitudinal_frequency_at_gamma_cm-1": 534, "frequencies_at_zone_boundary_cm-1": {"q = (1/2, 0, 1/2)": [-28, -28, 32, 32, 33, 33, 45, 45, 53, 53, 55, 55, 71, 71, 72, 72, 81, 81, 92, 92, 101, 101, 123, 123, 133, 133, 138, 138, 176, 176, 177, 177, 186, 186, 230, 230, 236, 236, 252, 252, 257, 257, 261, 261, 290, 290, 298, 298, 388, 388, 427, 427, 449, 449, 471, 471, 505, 505, 513, 513], "q = (0, 1/2, 1/2)": [-26, -26, 33, 33, 35, 35, 41, 41, 43, 43, 62, 62, 67, 67, 70, 70, 84, 84, 95, 95, 102, 102, 123, 123, 133, 133, 139, 139, 169, 169, 176, 176, 201, 201, 226, 226, 237, 237, 237, 237, 256, 256, 274, 274, 287, 287, 300, 300, 384, 384, 418, 418, 453, 453, 469, 469, 513, 513, 514, 514], "q = (0, 0, 1/2)": [-21, -21, 30, 30, 34, 34, 37, 37, 53, 53, 60, 60, 62, 62, 72, 72, 83, 83, 92, 92, 102, 102, 124, 124, 133, 133, 140, 140, 174, 174, 179, 179, 194, 194, 230, 230, 236, 236, 243, 243, 257, 257, 275, 275, 282, 282, 298, 298, 391, 391, 410, 410, 456, 456, 469, 469, 511, 511, 515, 515], "q = (1/2, 1/2, 1/2)": [-19, -19, 31, 31, 35, 35, 37, 37, 51, 51, 57, 57, 67, 67, 76, 76, 80, 80, 96, 96, 105, 105, 119, 119, 130, 130, 141, 141, 168, 168, 176, 176, 195, 195, 226, 226, 240, 240, 245, 245, 257, 257, 258, 258, 293, 293, 302, 302, 388, 388, 415, 415, 460, 460, 476, 476, 499, 499, 513, 513], "q = (1/2, 1/2, 0)": [-13, -13, 6, 6, 31, 31, 35, 35, 37, 37, 41, 41, 64, 64, 66, 66, 70, 70, 88, 88, 100, 100, 110, 110, 130, 130, 146, 146, 162, 162, 188, 188, 212, 212, 221, 221, 225, 225, 246, 246, 251, 251, 261, 261, 291, 291, 330, 330, 391, 391, 395, 395, 456, 456, 472, 472, 519, 519, 539, 539], "q = (1/2, 0, 0)": [-7, -7, 4, 4, 24, 24, 33, 33, 41, 41, 46, 46, 54, 54, 70, 70, 75, 75, 86, 86, 99, 99, 115, 115, 128, 128, 140, 140, 146, 146, 194, 194, 199, 199, 220, 220, 226, 226, 251, 251, 256, 256, 274, 274, 302, 302, 318, 318, 392, 392, 397, 397, 458, 458, 471, 471, 519, 519, 522, 522], "q = (0, 1/2, 0)": [-5, -5, 7, 7, 35, 35, 35, 35, 40, 40, 43, 43, 52, 52, 63, 63, 67, 67, 95, 95, 100, 100, 109, 109, 129, 129, 146, 146, 159, 159, 188, 188, 214, 214, 218, 218, 226, 226, 246, 246, 252, 252, 274, 274, 288, 288, 329, 329, 392, 392, 392, 392, 471, 471, 471, 471, 516, 516, 520, 520]}, "dispersion_cm-1": {"(ζ, 0, 0)": {"ζ = 0": [-34, -11, 0, 0, 0, 23, 26, 28, 39, 41, 41, 53, 60, 62, 63, 68, 76, 78, 80, 96, 98, 101, 103, 125, 128, 134, 139, 141, 143, 145, 195, 195, 208, 213, 218, 222, 223, 227, 249, 250, 251, 253, 260, 283, 298, 305, 310, 332, 386, 392, 392, 408, 446, 470, 471, 471, 491, 518, 522, 534], "ζ = 1/4*": [-28, -11, 5, 20, 20, 23, 26, 31, 40, 41, 41, 47, 60, 61, 64, 67, 77, 79, 80, 93, 97, 101, 107, 125, 126, 132, 140, 140, 144, 146, 193, 194, 203, 207, 218, 222, 223, 227, 251, 252, 252, 254, 263, 281, 300, 304, 312, 327, 389, 392, 392, 405, 450, 468, 471, 471, 502, 518, 521, 532], "ζ = 1/2": [-7, -7, 4, 4, 24, 24, 33, 33, 41, 41, 46, 46, 54, 54, 70, 70, 75, 75, 86, 86, 99, 99, 115, 115, 128, 128, 140, 140, 146, 146, 194, 194, 199, 199, 220, 220, 226, 226, 251, 251, 256, 256, 274, 274, 302, 302, 318, 318, 392, 392, 397, 397, 458, 458, 471, 471, 519, 519, 522, 522]}, "(0, ζ, 0)": {"ζ = 0": [-15, -12, -11, 0, 0, 0, 23, 26, 40, 41, 41, 47, 60, 61, 62, 63, 76, 80, 88, 96, 98, 101, 104, 114, 125, 133, 134, 143, 145, 176, 195, 195, 207, 211, 218, 222, 223, 227, 249, 250, 251, 253, 260, 282, 284, 303, 324, 332, 386, 392, 392, 408, 454, 470, 471, 476, 495, 518, 522, 522], "ζ = 1/4*": [-10, -10, -9, 14, 19, 22, 30, 33, 39, 39, 42, 44, 55, 59, 61, 65, 72, 73, 92, 97, 98, 101, 105, 113, 126, 132, 143, 144, 146, 171, 191, 191, 210, 214, 218, 221, 224, 227, 248, 248, 251, 253, 263, 282, 286, 297, 326, 331, 387, 392, 392, 402, 461, 471, 471, 475, 503, 518, 520, 523], "ζ = 1/2": [-5, -5, 7, 7, 35, 35, 35, 35, 40, 40, 43, 43, 52, 52, 63, 63, 67, 67, 95, 95, 100, 100, 109, 109, 129, 129, 146, 146, 159, 159, 188, 188, 214, 214, 218, 218, 226, 226, 246, 246, 252, 252, 274, 274, 288, 288, 329, 329, 392, 392, 392, 392, 471, 471, 471, 471, 516, 516, 520, 520]}, "(0, 0, ζ)": {"ζ = 0": [-34, -15, -11, 0, 0, 0, 26, 39, 41, 41, 47, 48, 60, 61, 62, 63, 76, 78, 80, 96, 98, 103, 114, 114, 125, 133, 134, 139, 144, 145, 195, 195, 207, 208, 218, 222, 227, 243, 249, 250, 251, 254, 260, 282, 283, 303, 305, 332, 386, 392, 392, 408, 446, 454, 470, 491, 495, 507, 518, 522], "ζ = 1/4*": [-30, -13, 23, 25, 26, 34, 37, 41, 48, 49, 52, 55, 64, 66, 67, 67, 73, 76, 81, 93, 104, 106, 109, 124, 131, 131, 134, 140, 152, 156, 189, 193, 200, 201, 228, 228, 235, 237, 243, 244, 255, 257, 262, 282, 282, 299, 303, 309, 388, 398, 401, 401, 449, 456, 481, 483, 492, 512, 515, 518], "ζ = 1/2": [-21, -21, 30, 30, 34, 34, 37, 37, 53, 53, 60, 60, 62, 62, 72, 72, 83, 83, 92, 92, 102, 102, 124, 124, 133, 133, 140, 140, 174, 174, 179, 179, 194, 194, 230, 230, 236, 236, 243, 243, 257, 257, 275, 275, 282, 282, 298, 298, 391, 391, 410, 410, 456, 456, 469, 469, 511, 511, 515, 515]}}, "density_of_states": {"bin_width_cm-1": 40, "percent_of_modes": [9, 17, 10, 10, 6, 9, 10, 6, 1, 4, 2, 5, 7, 1], "percent_imaginary": 3.3}, "mean_frequency_cm-1": null, "zero_point_energy_meV_per_atom": null, "vibrational_entropy_J_per_K_mol_atoms": null, "isochoric_heat_capacity_J_per_K_mol_atoms": null}, "ground_state": {"method": "r²SCAN+U", "program": "our DFT code", "energy_above_hull_meV_per_atom": 34, "magnetic_order": "ferromagnetic", "kind_of_order_is_decided_in_this_method": false}, "notes_on_the_results": {"notes": ["For the interpolation, each force constant, apart from the dipoles' part, which is summed by Ewald's method, is shared among its pair's periodic images, with weights that fall as the seventh power of their distance, and the shares are then adjusted to meet Born and Huang's conditions of rotational invariance and zero stress. That leaves the modes at the superlattice's own wavevectors as they were calculated.", "There are imaginary modes at 8 of the 8 wavevectors that were calculated. The lowest calculated mode is 34i cm⁻¹ at Γ. It has 92% of its kinetic energy on In. In moves furthest. So the crystal would distort at 0 K, unless zero-point motion prevents it. Heat can make such a structure stable, which harmonic phonons can't show.", "The sums over the modes don't count as values, since they need every mode to be real. With every imaginary mode, which is 3.3% of all, taken as a real one of the same size, the sums over the zone give a mean frequency of 204 cm⁻¹, a zero-point energy of 38.0 meV per atom, and at 298 K an entropy of 35.9 and a heat capacity of 22.3 J/(K·mol of atoms). The lowest gap in the spectrum runs from 332 to 384 cm⁻¹.", "The forces are those of its calculated ferromagnetic order at 0 K.", "The dispersion's lines are in the reciprocal axes of the conventional cell, and run from Γ up to the wave that doubles the primitive cell. A point with * is interpolated, which is least sure for the lowest branches, and can make a real mode imaginary, or an imaginary one real. At ζ = 0 the longitudinal modes have their shift for that direction. The moments make some equivalent directions unlike. Each line is only one of those, and its indices don't say which.", "The remaining notes are on the crystal's structure and ground state.", "The crystal's relaxation began in space group P2_1/c with 20 atoms in the primitive cell, and ended within 0.03 Å of the higher symmetry of space group Pnnm.", "The magnetic order is undecided, since the lowest states are too close to rank with confidence."]}, "run_times": {"this_property": ["Our DFT code, r²SCAN+U single point, 147 runs (spin-polarised): from 24 s (20 atoms, 64 k-points) to 2.8 min (40 atoms, 32 k-points) on 16 vCPUs, summing to 3.7 h.", "Our DFT code, PBEsol+U single point, 4 runs (20 atoms, spin-polarised): from 13 s (16 k-points, light settings) to 22 s (24 k-points) on 4 vCPUs (AMD EPYC), summing to 68 s.", "Our DFT code, PBEsol+U search for the lowest filling of the orbitals, 2 runs (20 atoms, 8 k-points, spin-polarised, light settings): 12 to 64 s each on 4 vCPUs (AMD EPYC).", "Our DFT code, PBEsol+U relaxation, 2 runs (20 atoms, spin-polarised): 17 s (24 k-points, 8 steps) and 27 s (112 k-points, 2 steps) on 16 vCPUs (AMD EPYC).", "Our DFT code, PBEsol+U single point with band energies, 2 runs (20 atoms, 112 k-points, spin-polarised): 22 s (bands at 76 k-points) and 25 s (bands at 21 k-points) on 16 vCPUs (AMD EPYC).", "Our DFT code, PBEsol+U DFPT permittivity and Born charges with their ground state (20 atoms, 60 k-points, 160-point k-mesh for the density and further k-points of its own for the field's response, spin-polarised): 10 min on 16 vCPUs (AMD EPYC).", "phonopy, phonon spectrum and thermal properties from given force constants (20 atoms): 14 s on 4 vCPUs (Intel Xeon).", "phonopy, phonon spectrum and thermal properties from given force constants (20 atoms): 69 s on 1 vCPU (Intel Xeon).", "phonopy, phonon density of states from given force constants (20 atoms): 16 s on 1 vCPU (Intel Xeon).", "phonopy, phonon dispersion from given force constants (20 atoms): 1 s on 1 vCPU (Intel Xeon).", "Together these used 62 vCPU-hours."]}}